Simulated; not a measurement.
{"series": "Loss of OMe from MCp2(OMe) as a radical, in the gas", "what_changes": "the central atom, M", "about": "These values are gathered from the members' own records, and the series may have further members that aren't given here. A pair of members is compared in the methods that have both. The methods disagree on it if two put it in opposite orders, each by more than any stated margin, and it's otherwise too close to tell if one is within that margin. Signs are counted likewise. A percentage is null where the mean size is within the margin. Agreement between methods doesn't show that they're right.", "quantities": [{"quantity": "the reaction's enthalpy at 298 K, in kJ/mol", "methods_and_checks": ["Single points, in Gaussian bases, on PBE0-D3(BJ) structures, with shared vibrational and spin–orbit terms. CCSD(T) is in a triple-zeta basis, with MP2's correction to quadruple zeta. A member may never have been made. The check that follows covers only the members that are marked as within it. On 30 measured transition metals' bond enthalpies (nearly all to F, Cl or methyl, and none of them to Zr or Hf), ωB97M-V is off by a mean of 18 kJ/mol (4.8%), and passes the marks that were set beforehand."], "members": [{"member": "ScCp2(OMe)", "note": "ωB97M-V's reaction energy is 28 kJ/mol below CCSD(T)'s 474 (both electronic), so the main value is unsure.", "ωB97M-V": 428.1, "PBE0-D3(BJ)": 414.9, "r²SCAN-D4": 424.4, "ωB97M(2)": 448.9, "CCSD(T)": 456.5}, {"member": "YCp2(OMe)", "note": "The DFT code warned of YCp2 in CCSD(T) (large singles), so that method's value is less sure.", "ωB97M-V": 479.9, "PBE0-D3(BJ)": 455.9, "r²SCAN-D4": 457.1, "ωB97M(2)": 474.3, "CCSD(T)": 484.1}], "agreement": {"margin": 4.0, "all methods": {"on_each_member's_sign": {"agree": 2, "disagree": 0}, "on_each_pair's_order": {"agree": 1, "disagree": 0}}, "PBE0-D3(BJ) against ωB97M-V": {"on_each_member's_sign": {"agree": 2, "disagree": 0}, "on_each_pair's_order": {"agree": 1, "disagree": 0}, "mean_difference": -18.6, "mean_absolute_difference_as_percent_of_the_mean_size": 4.1, "mean_absolute_difference_in_changes_between_members_as_percent_of_their_mean_size": 20.8}, "r²SCAN-D4 against ωB97M-V": {"on_each_member's_sign": {"agree": 2, "disagree": 0}, "on_each_pair's_order": {"agree": 1, "disagree": 0}, "mean_difference": -13.2, "mean_absolute_difference_as_percent_of_the_mean_size": 2.9, "mean_absolute_difference_in_changes_between_members_as_percent_of_their_mean_size": 36.9}, "ωB97M(2) against ωB97M-V": {"on_each_member's_sign": {"agree": 2, "disagree": 0}, "on_each_pair's_order": {"agree": 1, "disagree": 0}, "mean_difference": 7.6, "mean_absolute_difference_as_percent_of_the_mean_size": 2.9, "mean_absolute_difference_in_changes_between_members_as_percent_of_their_mean_size": 51.0}, "CCSD(T) against ωB97M-V": {"on_each_member's_sign": {"agree": 2, "disagree": 0}, "on_each_pair's_order": {"agree": 1, "disagree": 0}, "mean_difference": 16.3, "mean_absolute_difference_as_percent_of_the_mean_size": 3.6, "mean_absolute_difference_in_changes_between_members_as_percent_of_their_mean_size": 46.7}}}, {"quantity": "the length of the bond that breaks, in Å", "methods_and_checks": ["Relaxed in PBE0-D3(BJ), in the DFT code. On 33 measured gas-phase bond lengths, PBE0-D3(BJ) is off by a mean of 0.009 Å (0.5%), and passes the marks that were set beforehand."], "members": [{"member": "ScCp2(OMe)", "PBE0-D3(BJ)": 1.887}, {"member": "YCp2(OMe)", "PBE0-D3(BJ)": 2.014}]}]}